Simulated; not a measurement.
{"formula": "K2SeBr6", "space_group": "Fm-3m", "property": "lattice thermal conductivity", "of": {"temperature_K": 300}, "method": {"name": "harmonic phonons by finite displacements in r²SCAN+rVV10", "program": "Our DFT code for the forces and phonopy 4.13 for the interpolation, with our own scripts for the force constants and sums", "known_error": "In our tests of r²SCAN, 11 of 136 crystals with a measured structure had an imaginary mode, and in 7 crystals whose lowest mode was at 20i to 73i cm⁻¹, VASP's lay within 9 cm⁻¹ of it."}, "notes": ["The remaining notes are on the crystal's structure and ground state.", "A real form can lie above another if it is made at high pressure or temperature. DFT can also misrank two forms, as r²SCAN puts rutile above anatase, and hcp Co above bcc.", "The gap of a halide in r²SCAN+rVV10 is typically 25 to 35% too narrow, by our tests."], "caution": "Some of these results are doubtful; see the notes after them.", "values": {"conductivity_W_per_m_K": null}, "structure": {"cell": {"a": 10.357}, "sites": [["K", "8c", 0.25, 0.25, 0.25], ["Se", "4a", 0, 0, 0], ["Br", "24e", 0.2482, 0, 0]], "relaxed_in": "r²SCAN+rVV10", "starting_structure": "a measured one from the Crystallography Open Database"}, "ground_state": {"method": "r²SCAN+rVV10", "program": "our DFT code", "energy_above_hull_meV_per_atom": 8, "magnetic_order": "none"}, "notes_on_the_results": {"notes": ["No conductivity was calculated, since the Boltzmann equation needs every phonon to be real.", "There are imaginary modes at 3 of the 6 wavevectors that were calculated. The lowest calculated mode is 29i cm⁻¹ at Γ. It has 100% of its kinetic energy on Br. Br moves furthest. So the crystal would distort at 0 K, unless zero-point motion prevents it. Heat can make such a structure stable, which harmonic phonons can't show.", "The remaining notes are on the crystal's structure and ground state.", "The crystal lies 8 meV per atom above another structure of this formula, one built by analogy with a form of K₂TeBr₆, in space group P2_1/c."]}, "run_times": {"this_property": ["Our DFT code, r²SCAN+rVV10 single point (9 atoms, 128 k-points): 10 s on 4 vCPUs (AMD EPYC).", "Our DFT code, r²SCAN+rVV10 single point, 22 runs: from 8 s (9 atoms, 128 k-points) to 36 s (36 atoms, 32 k-points) on 16 vCPUs, summing to 8.1 min.", "Our DFT code, r²SCAN DFPT permittivity and Born charges with their ground state (9 atoms, 4×4×4 k-mesh, further k-points of its own for the field's response): 17 s on 4 vCPUs (AMD EPYC).", "phonopy, phonon spectrum and thermal properties from given force constants (9 atoms): 2 s on 4 vCPUs (AMD EPYC).", "phonopy, phonon density of states from given force constants (9 atoms): 3 s on 4 vCPUs (AMD EPYC).", "Together these used 2.2 vCPU-hours."]}}